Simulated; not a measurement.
{"material": "Ti₂AlN on InAlP₂(001)", "family": "semiconductors under one contact", "design": {"semiconductor": "InAlP2", "face": "(001)", "contact": "Ti2AlN"}, "name": "Ti₂AlN on InAlP₂(001)", "semiconductor": "InAlP2", "semiconductor_face": "(001)", "contact": "Ti2AlN", "contact_structure": "MAX phase", "contact_space_group": "P6_3/mmc", "spin": "none, so any magnetic order is left out", "terminating_element": null, "segregated_element": null, "method": "Periodic cells of alternating semiconductor and contact, each with two interfaces and its own orientation of the contact, which takes the strain. The learned potential PET-MAD chose each cell's endings and arrangement. Our DFT code then relaxed all but the semiconductor's middle in r²SCAN (PAW, 480 eV). A barrier joins r²SCAN's Fermi level to the bulk's HSE06 band edges through the electrostatic potential in that middle, with spin–orbit coupling in the valence edge. It and the interface energy are means of the cell's two interfaces. The interface energy is against the bulk semiconductor and the strained contact, whose strain energy is the learned potential's, at the chemical potentials given, which are in the middle of any range that is left free, and against the pure element for any added atoms. That with no reservoir has each cell at the potentials that favour it least, of those that the two crystals allow with the difference between the two mixed elements held as given. A relaxation has settled once its forces are under 0.12 eV/Å and the next step promises under 0.03 eV, or once they are under 0.35 eV/Å and two steps have gained under 0.03 eV.", "check_against_measurements": {"summary": "The calculated electron barriers were compared with 84 published values, for cleanly laid metals and a few silicides on 16 semiconductors, and their difference between two semiconductors under one contact was 0.42 eV off (root mean square), or 0.38 eV without two partly finished cases. Diamond, SiC, GaN and ZnO were then set aside, as their barriers had been 0.6 to 1.2 eV off in separate checks of changing the contact, and on the other eleven it was 0.30 eV off, against 0.58 eV for predicting none, with barriers that were 0.16 eV too low on average, and nearly 0.4 eV on ZnS, ZnTe and CdTe. The difference between two contacts on one III–V crystal was worse than predicting none, and so was that between two nitrides or other such compounds on Si or Ge. On Ge, counting a later comparison, six of the seven contacts that were calculated under 0.35 eV measure 0.49 to 0.60. The ordered alloys, InAs, GaSb, AlSb, AlP, BP, BAs, BeTe, CdSe, the polar faces of CdS, compound contacts on any of these but Si and Ge, hole barriers, interface energies and the effect of changing the face are unchecked.", "properties": {"electron barrier": {"bar": "missed, with an error in a change of 0.42 eV, against a bar of 0.40 and 1.50 for predicting no change, once two partly finished cases are counted", "least_change_taken_as_resolved": "0.45 eV"}}, "failed": {"a barrier's change between two contacts on one III–V crystal": "an error in a change of 0.22 eV, against a bar of 0.40 and 0.17 for predicting no change", "a barrier's change between two nitrides or other such compounds on Si or Ge": "an error in a change of 0.36 eV, against a bar of 0.40 and 0.26 for predicting no change"}}, "notes": ["every interface is clean and at 0 K; the search lets the outer 3 to 4 Å of each crystal mix, which for a reactive metal can take up most or all of the contact, as that may be only 11 Å thick", "the search is short and can miss the lowest arrangement, and the barriers have no image lowering or band bending", "the k-mesh is shifted to leave out the zone's centre, so states at a band's very edge aren't sampled; a negative barrier means that the Fermi level lies in the band, and its size is rough", "VASP supplied the band edges' small steps from the k-mesh to the true extrema, and the spin–orbit shift", "the two mixed elements' chemical potentials differ as the energies of formation of InP and AlP do, or as nearly as the contact allows", "InAlP₂ is an ordered crystal, which stands for the alloy with equal parts"], "caution": "Some of these results are doubtful; see the notes after them.", "electron_barrier_eV": 0.84, "hole_barrier_eV": 1.39, "hse06_band_gap_eV": 2.23, "interface_energy_J_per_m2": 0.01, "interface_energy_with_no_reservoir_J_per_m2": 0.73, "values_are": "means over the cells", "cells_without_a_result": 0, "barrier_standard_error_eV": 0.13, "barrier_standard_error_is": "from the difference between a cell's two interfaces", "chemical_potentials_against_the_elements_eV": {"In": -0.36, "Al": -1.1, "P": -0.36, "Ti": -1.02, "N": -2.04}, "cells": [{"contact_face": "(0001)", "contact_strains_percent": [0.8, -3.0], "area_angstrom2": 112.7, "formula": "Al73In28N60P64Ti122", "electron_barrier_eV": 0.89, "hole_barrier_eV": 1.34, "interface_energy_J_per_m2": -0.04, "rough_electron_barriers_at_the_semiconductors_upper_and_lower_faces_from_the_field_in_its_middle_eV": [0.68, 1.1], "k_mesh": [4, 2, 1], "largest_force_eV_per_angstrom": 0.056, "relaxation_settled": true, "thickest_mixed_layer_angstrom": 0.9, "contact_atoms": 227, "contact_atoms_over_3.6_angstrom_from_the_semiconductors": 169, "structure_from_the_learned_potential": {"lattice_angstrom": [[4.012, 8.024, 0.0], [-12.035, 4.012, 0.0], [-0.048, -1.802, 49.026]], "species": ["Ti", "Ti", "Ti", "Ti", "Ti", "Ti", "Ti", "Ti", "Ti", "Ti", "Ti", "Ti", "Ti", "Ti", "Ti", "N", "N", "N", "N", "N", "N", "N", "N", "N", "N", "N", "N", "N", "N", "N", "Ti", "Ti", "Ti", "Ti", "Ti", "Ti", "Ti", "Ti", "Ti", "Ti", "Ti", "Ti", "Ti", "Ti", "Ti", "P", "P", "P", "P", "P", "P", "P", "In", "In", "In", "Ti", "In", "In", "In", "In", "P", "P", "P", "P", "P", "P", "P", "Al", "Al", "Al", "Al", "Al", "Al", "Al", "P", "P", "P", "P", "P", "P", "P", "In", "In", "In", "In", "In", "In", "In", "P", "P", "P", "P", "P", "P", "P", "Al", "Al", "Al", "Al", "Al", "Al", "Al", "P", "P", "P", "P", "P", "P", "P", "In", "In", "In", "In", "In", "In", "In", "P", "P", "P", "P", "P", "P", "P", "Al", "Al", "Al", "Al", "Al", "Al", "Al", "P", "P", "P", "P", "P", "P", "P", "In", "In", "In", "In", "In", "In", "In", "P", "P", "P", "P", "P", "P", "P", "Al", "Al", "Al", "Al", "Al", "Ti", "Al", "Al", "P", "P", "P", "P", "P", "P", "P", "P", "Ti", "Ti", "Ti", "Ti", "Ti", "Ti", "Ti", "Ti", "Ti", "Ti", "Ti", "Ti", "Ti", "Ti", "Ti", "N", "N", "N", "N", "N", "N", "N", "N", "N", "N", "N", "N", "N", "N", "N", "Ti", "Ti", "Ti", "Ti", "Ti", "Ti", "Ti", "Ti", "Ti", "Ti", "Ti", "Ti", "Ti", "Ti", "Ti", "Al", "Al", "Al", "Al", "Al", "Al", "Al", "Al", "Al", "Al", "Al", "Al", "Al", "Al", "Al", "Ti", "Ti", "Ti", "Ti", "Ti", "Ti", "Ti", "Ti", "Ti", "Ti", "Ti", "Ti", "Ti", "Ti", "Ti", "N", "N", "N", "N", "N", "N", "N", "N", "N", "N", "N", "N", "N", "N", "N", "Ti", "Ti", "Ti", "Ti", "Ti", "Ti", "Ti", "Ti", "Ti", "Ti", "Ti", "Ti", "Ti", "Ti", "Ti", "Al", "Al", "Al", "Al", "Al", "Al", "Al", "Al", "Al", "Al", "Al", "Al", "Al", "Al", "Al", "Ti", "Ti", "Ti", "Ti", "Ti", "Ti", "Ti", "Ti", "Ti", "Ti", "Ti", "Ti", "Ti", "Ti", "Ti", "N", "N", "N", "N", "N", "N", "N", "N", "N", "N", "N", "N", "N", "N", "N", "Ti", "Ti", "Ti", "Ti", "Ti", "Ti", "Ti", "Ti", "Ti", "Ti", "Ti", "Ti", "Ti", "Ti", "Ti", "Al", "Al", "Al", "Al", "Al", "Al", "Al", "Al", "Al", "Al", "Al", "Al", "Al", "Al", "Al"], "cartesian_positions_angstrom": [[3.674, 8.125, -15.364], [2.351, 5.423, -15.363], [-6.746, 9.724, -15.353], [0.72, 7.848, -15.356], [-3.794, 10.001, -15.322], [-8.082, 7.034, -15.328], [1.0, 2.74, -15.328], [-0.629, 5.168, -15.326], [-1.945, 2.503, -15.319], [-5.121, 7.299, -15.311], [-9.416, 4.393, -15.314], [-2.208, 7.572, -15.307], [-4.87, 2.243, -15.295], [-6.474, 4.642, -15.285], [-3.556, 4.905, -15.273], [-6.655, 8.037, -14.211], [-8.275, 10.411, -14.212], [0.812, 6.138, -14.213], [-9.59, 7.742, -14.205], [-5.319, 10.735, -14.185], [-0.51, 3.466, -14.178], [-1.865, 0.803, -14.174], [-6.388, 2.96, -14.154], [-3.724, 8.298, -14.137], [-0.79, 8.553, -14.135], [-10.953, 5.083, -14.133], [-8.024, 5.352, -14.117], [-3.473, 3.22, -14.106], [-5.064, 5.619, -14.08], [-2.134, 5.873, -14.093], [2.241, 7.115, -13.095], [0.94, 4.445, -13.076], [-5.248, 9.051, -13.052], [-6.889, 11.426, -13.048], [-6.606, 6.361, -13.009], [-2.316, 9.299, -12.987], [-3.374, 1.481, -12.978], [-0.662, 6.875, -12.96], [-0.475, 1.741, -12.958], [-7.904, 3.672, -12.939], [-8.169, 8.712, -12.941], [-2.034, 4.136, -12.944], [-9.542, 6.085, -12.879], [-3.607, 6.6, -12.886], [-5.005, 3.935, -12.83], [3.553, 7.969, -11.216], [0.753, 7.834, -11.193], [-6.24, 7.967, -11.177], [-2.219, 7.748, -11.165], [-9.458, 3.967, -11.131], [-3.495, 4.807, -11.133], [-9.632, 7.921, -11.091], [-0.341, 4.71, -10.725], [-5.989, 2.297, -10.259], [-2.031, 2.193, -10.263], [2.21, 6.168, -10.241], [-6.089, 5.52, -10.14], [-6.0, 9.959, -9.556], [-9.937, 5.904, -9.524], [-2.191, 6.322, -9.076], [-4.012, 2.11, -8.502], [-3.824, 10.022, -8.318], [0.299, 5.975, -8.367], [-0.103, 2.027, -8.335], [-8.182, 10.026, -8.309], [-7.847, 5.961, -8.2], [-4.393, 6.067, -8.086], [0.052, 8.13, -7.13], [-0.026, 0.004, -7.022], [-4.046, 3.985, -6.994], [-8.002, 8.029, -7.001], [0.039, 3.991, -6.982], [-7.996, 3.965, -6.955], [-4.038, 8.098, -6.914], [-10.045, 4.009, -5.713], [2.032, 3.997, -5.69], [-6.01, 3.98, -5.653], [-6.038, 8.064, -5.652], [1.984, 8.033, -5.724], [-2.003, 4.018, -5.726], [-1.944, 8.014, -5.748], [-6.018, 10.03, -4.14], [-10.03, 6.018, -4.14], [-2.006, 10.03, -4.14], [-6.018, 6.018, -4.14], [2.006, 6.018, -4.14], [-2.006, 2.006, -4.14], [-2.006, 6.018, -4.14], [-4.012, 10.03, -2.588], [-8.024, 6.018, -2.588], [-4.012, 2.006, -2.588], [-4.012, 6.018, -2.588], [-8.024, 10.03, -2.588], [0.0, 2.006, -2.588], [0.0, 6.018, -2.588], [-8.024, 4.012, -1.294], [-8.024, 8.024, -1.294], [-4.012, 4.012, -1.294], [-4.012, 8.024, -1.294], [0.0, 0.0, -1.294], [0.0, 4.012, -1.294], [0.0, 8.024, -1.294], [-10.03, 4.012, 0.0], [2.006, 4.012, 0.0], [-6.018, 4.012, 0.0], [-6.018, 8.024, 0.0], [2.006, 8.024, 0.0], [-2.006, 4.012, 0.0], [-2.006, 8.024, 0.0], [-6.018, 10.03, 1.552], [-10.03, 6.018, 1.552], [-2.006, 10.03, 1.552], [-6.018, 6.018, 1.552], [2.006, 6.018, 1.552], [-2.006, 2.006, 1.552], [-2.006, 6.018, 1.552], [-4.012, 10.03, 3.104], [-8.024, 6.018, 3.104], [-4.012, 2.006, 3.104], [-4.012, 6.018, 3.104], [-8.024, 10.03, 3.104], [0.0, 2.006, 3.104], [0.0, 6.018, 3.104], [-8.024, 4.012, 4.398], [-8.024, 8.024, 4.398], [-4.012, 4.012, 4.398], [-4.012, 8.024, 4.398], [0.0, 0.0, 4.398], [0.0, 4.012, 4.398], [0.0, 8.024, 4.398], [-10.003, 3.891, 5.746], [2.02, 3.921, 5.674], [-6.03, 3.973, 5.75], [-6.012, 8.054, 5.759], [2.008, 8.004, 5.614], [-2.014, 4.119, 5.66], [-2.034, 8.116, 5.73], [-1.966, 2.038, 7.03], [1.983, 5.981, 7.092], [-9.977, 5.918, 7.228], [-2.043, 6.114, 7.246], [-6.025, 6.012, 7.246], [-2.153, 10.053, 7.429], [-5.92, 9.974, 7.47], [-3.915, 2.056, 8.583], [-0.033, 2.005, 8.626], [-8.15, 9.983, 8.713], [0.028, 6.049, 8.694], [-4.038, 6.202, 8.959], [-7.988, 5.759, 8.964], [-4.003, 9.961, 9.261], [0.254, 8.106, 9.851], [-3.732, 4.017, 9.868], [-8.317, 7.923, 9.907], [-0.014, 4.013, 9.925], [3.886, 8.034, 9.96], [-5.97, 5.905, 10.609], [-8.09, 3.914, 10.81], [-3.835, 7.986, 10.828], [-1.913, 4.026, 11.305], [-5.526, 3.628, 11.31], [2.022, 8.49, 11.35], [1.87, 4.099, 11.349], [-6.44, 10.961, 11.37], [-10.546, 5.248, 11.387], [-6.56, 8.094, 11.424], [-1.392, 8.307, 11.414], [-3.738, 4.749, 13.082], [-8.195, 6.953, 13.11], [3.666, 7.996, 13.111], [-2.091, 2.343, 13.138], [0.534, 7.73, 13.169], [-5.08, 2.122, 13.182], [-0.764, 5.061, 13.208], [-5.26, 7.205, 13.228], [-6.682, 4.538, 13.236], [-3.988, 9.898, 13.253], [0.908, 2.638, 13.262], [-6.89, 9.617, 13.308], [-9.488, 4.251, 13.304], [2.187, 5.386, 13.304], [-2.438, 7.464, 13.306], [-0.56, 1.662, 14.332], [-3.522, 1.392, 14.329], [-2.18, 4.079, 14.362], [2.118, 7.072, 14.384], [-8.33, 8.627, 14.4], [-6.724, 6.243, 14.405], [-0.868, 6.75, 14.399], [-2.464, 9.166, 14.406], [0.774, 4.372, 14.404], [-9.641, 5.978, 14.411], [-5.12, 3.818, 14.408], [-5.376, 8.903, 14.436], [-3.805, 6.447, 14.429], [-6.955, 11.329, 14.477], [-8.035, 3.542, 14.506], [-3.581, 3.094, 15.518], [-1.98, 0.707, 15.52], [-0.648, 3.37, 15.536], [-5.203, 5.501, 15.558], [-0.918, 8.454, 15.556], [-2.266, 5.752, 15.559], [0.673, 6.062, 15.564], [-9.736, 7.664, 15.577], [-6.808, 7.919, 15.583], [-8.41, 10.347, 15.583], [-6.519, 2.828, 15.588], [-11.087, 4.996, 15.59], [-8.135, 5.273, 15.596], [-3.871, 8.183, 15.607], [-5.457, 10.594, 15.629], [3.544, 8.026, 17.806], [0.87, 2.674, 17.811], [-2.062, 2.4, 17.792], [-4.988, 2.127, 17.807], [2.212, 5.35, 17.812], [-0.731, 5.065, 17.8], [-3.67, 4.791, 17.801], [-6.605, 4.54, 17.821], [-9.555, 4.284, 17.827], [0.614, 7.755, 17.798], [-2.327, 7.47, 17.811], [-5.276, 7.205, 17.819], [-8.214, 6.952, 17.82], [-3.927, 9.88, 17.831], [-6.886, 9.62, 17.826], [-1.986, 0.701, 20.049], [-0.649, 3.374, 20.05], [-3.587, 3.105, 20.05], [-6.527, 2.837, 20.054], [0.688, 6.05, 20.048], [-2.252, 5.778, 20.049], [-5.192, 5.511, 20.054], [-8.135, 5.247, 20.056], [-11.08, 4.981, 20.052], [-0.913, 8.454, 20.049], [-3.854, 8.184, 20.052], [-6.798, 7.92, 20.056], [-9.742, 7.655, 20.053], [-5.461, 10.595, 20.055], [-8.405, 10.33, 20.052], [-0.567, 1.68, 21.224], [0.77, 4.354, 21.223], [-2.17, 4.085, 21.225], [-5.11, 3.817, 21.226], [2.107, 7.029, 21.223], [-0.834, 6.76, 21.223], [-3.774, 6.491, 21.226], [-6.715, 6.225, 21.228], [-9.66, 5.959, 21.226], [-3.508, 1.411, 21.224], [-2.436, 9.166, 21.226], [-5.378, 8.9, 21.227], [-8.322, 8.634, 21.225], [-8.053, 3.551, 21.227], [-6.985, 11.308, 21.226], [3.528, 8.007, 22.399], [0.853, 2.658, 22.399], [-2.088, 2.389, 22.399], [-5.028, 2.121, 22.4], [2.19, 5.333, 22.398], [-0.75, 5.064, 22.398], [-3.691, 4.796, 22.4], [-6.633, 4.529, 22.401], [-9.576, 4.263, 22.4], [0.586, 7.738, 22.398], [-2.354, 7.47, 22.399], [-5.296, 7.203, 22.4], [-8.239, 6.937, 22.4], [-3.958, 9.878, 22.4], [-6.902, 9.612, 22.4], [-2.012, 0.694, 24.634], [-0.674, 3.369, 24.634], [-3.616, 3.101, 24.634], [-6.557, 2.833, 24.634], [0.663, 6.043, 24.634], [-2.278, 5.776, 24.634], [-5.219, 5.508, 24.635], [-8.162, 5.241, 24.634], [-11.105, 4.974, 24.634], [-0.941, 8.45, 24.634], [-3.882, 8.182, 24.634], [-6.824, 7.916, 24.634], [-9.768, 7.649, 24.634], [-5.487, 10.59, 24.634], [-8.431, 10.323, 24.634], [3.525, 8.004, 26.873], [0.851, 2.655, 26.874], [-2.092, 2.388, 26.874], [-5.032, 2.12, 26.874], [2.188, 5.33, 26.874], [-0.754, 5.062, 26.875], [-3.695, 4.795, 26.875], [-6.636, 4.527, 26.874], [-9.578, 4.26, 26.872], [0.583, 7.737, 26.874], [-2.358, 7.47, 26.875], [-5.298, 7.202, 26.875], [-8.241, 6.934, 26.874], [-3.961, 9.876, 26.874], [-6.904, 9.609, 26.874], [-0.569, 1.678, 28.047], [0.768, 4.353, 28.048], [-2.174, 4.086, 28.048], [-5.114, 3.818, 28.047], [2.106, 7.028, 28.048], [-0.837, 6.761, 28.049], [-3.777, 6.493, 28.049], [-6.717, 6.225, 28.047], [-9.66, 5.957, 28.046], [-3.511, 1.412, 28.048], [-2.44, 9.168, 28.048], [-5.38, 8.9, 28.048], [-8.324, 8.632, 28.047], [-8.054, 3.55, 28.046], [-6.986, 11.306, 28.046], [-1.989, 0.7, 29.222], [-0.652, 3.372, 29.223], [-3.593, 3.106, 29.224], [-6.53, 2.839, 29.225], [0.686, 6.048, 29.224], [-2.255, 5.781, 29.225], [-5.193, 5.512, 29.224], [-8.134, 5.244, 29.221], [-11.079, 4.977, 29.22], [-0.918, 8.457, 29.225], [-3.856, 8.189, 29.226], [-6.797, 7.92, 29.222], [-9.743, 7.651, 29.221], [-5.46, 10.595, 29.221], [-8.404, 10.328, 29.222], [3.548, 8.019, 31.453], [0.867, 2.654, 31.453], [-2.079, 2.397, 31.467], [-5.004, 2.134, 31.479], [2.214, 5.34, 31.445], [-0.74, 5.067, 31.459], [-3.666, 4.796, 31.472], [-6.599, 4.529, 31.463], [-9.549, 4.268, 31.455], [0.605, 7.756, 31.458], [-2.325, 7.48, 31.469], [-5.26, 7.206, 31.458], [-8.208, 6.935, 31.448], [-3.924, 9.895, 31.468], [-6.869, 9.628, 31.451]]}, "structure_relaxed_in_r2scan": {"lattice_angstrom": [[4.012, 8.024, 0.0], [-12.035, 4.012, 0.0], [-0.088, -1.799, 49.074]], "species": ["Ti", "Ti", "Ti", "Ti", "Ti", "Ti", "Ti", "Ti", "Ti", "Ti", "Ti", "Ti", "Ti", "Ti", "Ti", "N", "N", "N", "N", "N", "N", "N", "N", "N", "N", "N", "N", "N", "N", "N", "Ti", "Ti", "Ti", "Ti", "Ti", "Ti", "Ti", "Ti", "Ti", "Ti", "Ti", "Ti", "Ti", "Ti", "Ti", "P", "P", "P", "P", "P", "P", "P", "In", "In", "In", "Ti", "In", "In", "In", "In", "P", "P", "P", "P", "P", "P", "P", "Al", "Al", "Al", "Al", "Al", "Al", "Al", "P", "P", "P", "P", "P", "P", "P", "In", "In", "In", "In", "In", "In", "In", "P", "P", "P", "P", "P", "P", "P", "Al", "Al", "Al", "Al", "Al", "Al", "Al", "P", "P", "P", "P", "P", "P", "P", "In", "In", "In", "In", "In", "In", "In", "P", "P", "P", "P", "P", "P", "P", "Al", "Al", "Al", "Al", "Al", "Al", "Al", "P", "P", "P", "P", "P", "P", "P", "In", "In", "In", "In", "In", "In", "In", "P", "P", "P", "P", "P", "P", "P", "Al", "Al", "Al", "Al", "Al", "Ti", "Al", "Al", "P", "P", "P", "P", "P", "P", "P", "P", "Ti", "Ti", "Ti", "Ti", "Ti", "Ti", "Ti", "Ti", "Ti", "Ti", "Ti", "Ti", "Ti", "Ti", "Ti", "N", "N", "N", "N", "N", "N", "N", "N", "N", "N", "N", "N", "N", "N", "N", "Ti", "Ti", "Ti", "Ti", "Ti", "Ti", "Ti", "Ti", "Ti", "Ti", "Ti", "Ti", "Ti", "Ti", "Ti", "Al", "Al", "Al", "Al", "Al", "Al", "Al", "Al", "Al", "Al", "Al", "Al", "Al", "Al", "Al", "Ti", "Ti", "Ti", "Ti", "Ti", "Ti", "Ti", "Ti", "Ti", "Ti", "Ti", "Ti", "Ti", "Ti", "Ti", "N", "N", "N", "N", "N", "N", "N", "N", "N", "N", "N", "N", "N", "N", "N", "Ti", "Ti", "Ti", "Ti", "Ti", "Ti", "Ti", "Ti", "Ti", "Ti", "Ti", "Ti", "Ti", "Ti", "Ti", "Al", "Al", "Al", "Al", "Al", "Al", "Al", "Al", "Al", "Al", "Al", "Al", "Al", "Al", "Al", "Ti", "Ti", "Ti", "Ti", "Ti", "Ti", "Ti", "Ti", "Ti", "Ti", "Ti", "Ti", "Ti", "Ti", "Ti", "N", "N", "N", "N", "N", "N", "N", "N", "N", "N", "N", "N", "N", "N", "N", "Ti", "Ti", "Ti", "Ti", "Ti", "Ti", "Ti", "Ti", "Ti", "Ti", "Ti", "Ti", "Ti", "Ti", "Ti", "Al", "Al", "Al", "Al", "Al", "Al", "Al", "Al", "Al", "Al", "Al", "Al", "Al", "Al", "Al"], "cartesian_positions_angstrom": [[3.716, 8.12, -15.348], [2.383, 5.427, -15.38], [-6.705, 9.73, -15.34], [0.756, 7.846, -15.369], [-3.765, 10.0, -15.316], [-8.052, 7.04, -15.339], [1.028, 2.741, -15.334], [-0.591, 5.165, -15.341], [-1.906, 2.507, -15.331], [-5.091, 7.301, -15.323], [-9.391, 4.385, -15.296], [-2.167, 7.573, -15.326], [-4.841, 2.251, -15.3], [-6.444, 4.646, -15.276], [-3.524, 4.899, -15.288], [-6.612, 8.036, -14.204], [-8.238, 10.408, -14.199], [0.846, 6.141, -14.22], [-9.561, 7.746, -14.211], [-5.278, 10.728, -14.15], [-0.475, 3.459, -14.168], [-1.832, 0.802, -14.181], [-6.35, 2.97, -14.123], [-3.676, 8.301, -14.158], [-0.756, 8.556, -14.144], [-10.918, 5.077, -14.105], [-7.981, 5.352, -14.112], [-3.443, 3.222, -14.122], [-5.038, 5.617, -14.088], [-2.094, 5.869, -14.112], [2.274, 7.108, -13.085], [0.963, 4.447, -13.081], [-5.181, 9.035, -13.002], [-6.857, 11.399, -12.981], [-6.564, 6.395, -12.986], [-2.285, 9.298, -12.991], [-3.349, 1.487, -12.997], [-0.625, 6.87, -12.954], [-0.454, 1.745, -12.937], [-7.872, 3.662, -12.925], [-8.157, 8.707, -12.946], [-2.0, 4.118, -12.952], [-9.49, 6.081, -12.913], [-3.572, 6.597, -12.932], [-4.947, 3.939, -12.826], [3.604, 7.969, -11.201], [0.762, 7.843, -11.211], [-6.329, 7.999, -11.154], [-2.331, 7.751, -11.172], [-9.348, 4.038, -11.101], [-3.413, 4.829, -11.115], [-9.657, 7.878, -11.112], [-0.336, 4.714, -10.738], [-5.979, 2.32, -10.296], [-2.03, 2.147, -10.283], [2.22, 6.142, -10.276], [-6.137, 5.492, -10.171], [-5.984, 9.99, -9.572], [-9.979, 5.923, -9.489], [-2.286, 6.321, -9.106], [-4.01, 2.1, -8.504], [-3.818, 10.02, -8.307], [0.193, 5.928, -8.394], [-0.148, 2.022, -8.316], [-8.181, 10.035, -8.33], [-7.86, 5.959, -8.198], [-4.46, 6.056, -8.061], [0.016, 8.14, -7.133], [-0.05, -0.004, -7.013], [-4.062, 3.968, -6.991], [-8.016, 8.034, -7.012], [0.006, 3.977, -6.969], [-8.012, 3.958, -6.953], [-4.068, 8.098, -6.913], [-10.062, 4.008, -5.705], [2.015, 4.002, -5.691], [-6.025, 3.984, -5.641], [-6.062, 8.064, -5.642], [1.956, 8.025, -5.719], [-2.026, 4.017, -5.705], [-1.973, 8.011, -5.741], [-6.018, 10.03, -4.14], [-10.03, 6.018, -4.14], [-2.006, 10.03, -4.14], [-6.018, 6.018, -4.14], [2.006, 6.018, -4.14], [-2.006, 2.006, -4.14], [-2.006, 6.018, -4.14], [-4.012, 10.03, -2.588], [-8.024, 6.018, -2.588], [-4.012, 2.006, -2.588], [-4.012, 6.018, -2.588], [-8.024, 10.03, -2.588], [0.0, 2.006, -2.588], [0.0, 6.018, -2.588], [-8.024, 4.012, -1.294], [-8.024, 8.024, -1.294], [-4.012, 4.012, -1.294], [-4.012, 8.024, -1.294], [0.0, 0.0, -1.294], [0.0, 4.012, -1.294], [0.0, 8.024, -1.294], [-10.03, 4.012, 0.0], [2.006, 4.012, 0.0], [-6.018, 4.012, 0.0], [-6.018, 8.024, 0.0], [2.006, 8.024, 0.0], [-2.006, 4.012, 0.0], [-2.006, 8.024, 0.0], [-6.018, 10.03, 1.552], [-10.03, 6.018, 1.552], [-2.006, 10.03, 1.552], [-6.018, 6.018, 1.552], [2.006, 6.018, 1.552], [-2.006, 2.006, 1.552], [-2.006, 6.018, 1.552], [-4.012, 10.03, 3.104], [-8.024, 6.018, 3.104], [-4.012, 2.006, 3.104], [-4.012, 6.018, 3.104], [-8.024, 10.03, 3.104], [0.0, 2.006, 3.104], [0.0, 6.018, 3.104], [-8.024, 4.012, 4.398], [-8.024, 8.024, 4.398], [-4.012, 4.012, 4.398], [-4.012, 8.024, 4.398], [0.0, 0.0, 4.398], [0.0, 4.012, 4.398], [0.0, 8.024, 4.398], [-10.003, 3.897, 5.741], [2.019, 3.917, 5.668], [-6.027, 3.971, 5.732], [-6.013, 8.058, 5.745], [2.007, 8.011, 5.611], [-2.013, 4.118, 5.652], [-2.032, 8.106, 5.723], [-1.958, 2.045, 7.032], [1.988, 5.979, 7.079], [-9.986, 5.918, 7.236], [-2.034, 6.106, 7.244], [-6.028, 6.008, 7.223], [-2.143, 10.048, 7.412], [-5.903, 9.974, 7.467], [-3.91, 2.05, 8.576], [-0.038, 2.002, 8.641], [-8.142, 10.007, 8.698], [0.041, 6.03, 8.683], [-4.049, 6.179, 8.909], [-7.981, 5.795, 8.916], [-3.982, 9.971, 9.245], [0.287, 8.088, 9.831], [-3.768, 4.014, 9.867], [-8.289, 7.943, 9.886], [-0.032, 4.012, 9.949], [3.896, 8.025, 9.97], [-5.93, 5.864, 10.669], [-8.116, 3.947, 10.76], [-3.828, 7.952, 10.799], [-1.946, 4.073, 11.29], [-5.539, 3.58, 11.317], [2.025, 8.463, 11.334], [1.887, 4.052, 11.32], [-6.397, 10.94, 11.376], [-10.548, 5.245, 11.35], [-6.564, 8.083, 11.404], [-1.368, 8.227, 11.382], [-3.759, 4.74, 13.062], [-8.179, 6.975, 13.106], [3.659, 8.018, 13.102], [-2.081, 2.36, 13.157], [0.53, 7.729, 13.163], [-5.11, 2.106, 13.183], [-0.762, 5.057, 13.178], [-5.262, 7.203, 13.214], [-6.688, 4.537, 13.23], [-3.999, 9.91, 13.268], [0.911, 2.654, 13.24], [-6.891, 9.614, 13.3], [-9.504, 4.254, 13.279], [2.169, 5.391, 13.274], [-2.445, 7.465, 13.273], [-0.56, 1.675, 14.338], [-3.523, 1.404, 14.31], [-2.178, 4.082, 14.349], [2.114, 7.072, 14.367], [-8.345, 8.634, 14.393], [-6.717, 6.244, 14.397], [-0.871, 6.745, 14.376], [-2.473, 9.166, 14.4], [0.781, 4.387, 14.393], [-9.648, 5.991, 14.405], [-5.129, 3.816, 14.399], [-5.372, 8.909, 14.436], [-3.802, 6.438, 14.394], [-6.967, 11.336, 14.464], [-8.04, 3.542, 14.488], [-3.59, 3.103, 15.514], [-1.983, 0.712, 15.507], [-0.65, 3.378, 15.532], [-5.203, 5.507, 15.547], [-0.923, 8.458, 15.538], [-2.272, 5.756, 15.549], [0.67, 6.077, 15.557], [-9.741, 7.668, 15.572], [-6.811, 7.926, 15.572], [-8.415, 10.36, 15.568], [-6.527, 2.833, 15.591], [-11.09, 4.996, 15.577], [-8.145, 5.274, 15.577], [-3.871, 8.177, 15.594], [-5.463, 10.602, 15.629], [3.567, 8.026, 17.807], [0.89, 2.682, 17.812], [-2.038, 2.41, 17.788], [-4.966, 2.136, 17.802], [2.229, 5.358, 17.807], [-0.709, 5.073, 17.796], [-3.649, 4.799, 17.797], [-6.592, 4.542, 17.816], [-9.533, 4.287, 17.825], [0.639, 7.761, 17.796], [-2.299, 7.467, 17.807], [-5.257, 7.204, 17.813], [-8.197, 6.955, 17.82], [-3.908, 9.879, 17.827], [-6.87, 9.623, 17.821], [-1.99, 0.705, 20.051], [-0.654, 3.379, 20.053], [-3.593, 3.108, 20.051], [-6.534, 2.841, 20.054], [0.684, 6.053, 20.047], [-2.256, 5.781, 20.048], [-5.197, 5.514, 20.055], [-8.14, 5.251, 20.061], [-11.082, 4.983, 20.056], [-0.919, 8.458, 20.051], [-3.862, 8.187, 20.055], [-6.804, 7.924, 20.06], [-9.748, 7.659, 20.054], [-5.467, 10.598, 20.052], [-8.41, 10.333, 20.057], [-0.569, 1.684, 21.231], [0.768, 4.359, 21.23], [-2.173, 4.089, 21.231], [-5.114, 3.82, 21.231], [2.104, 7.033, 21.229], [-0.836, 6.763, 21.228], [-3.776, 6.494, 21.232], [-6.718, 6.228, 21.234], [-9.662, 5.963, 21.233], [-3.51, 1.414, 21.23], [-2.44, 9.169, 21.23], [-5.381, 8.903, 21.233], [-8.326, 8.638, 21.234], [-8.055, 3.554, 21.234], [-6.987, 11.312, 21.232], [3.526, 8.012, 22.409], [0.853, 2.664, 22.408], [-2.09, 2.394, 22.407], [-5.03, 2.126, 22.406], [2.188, 5.338, 22.408], [-0.752, 5.07, 22.407], [-3.693, 4.801, 22.408], [-6.634, 4.534, 22.412], [-9.578, 4.266, 22.41], [0.584, 7.743, 22.407], [-2.357, 7.474, 22.406], [-5.298, 7.207, 22.41], [-8.241, 6.941, 22.411], [-3.96, 9.883, 22.406], [-6.902, 9.616, 22.408], [-2.038, 0.693, 24.652], [-0.7, 3.37, 24.653], [-3.644, 3.101, 24.653], [-6.583, 2.834, 24.653], [0.636, 6.042, 24.655], [-2.305, 5.776, 24.654], [-5.245, 5.508, 24.656], [-8.188, 5.24, 24.655], [-11.131, 4.974, 24.654], [-0.967, 8.449, 24.653], [-3.909, 8.182, 24.654], [-6.851, 7.914, 24.654], [-9.794, 7.648, 24.655], [-5.513, 10.589, 24.654], [-8.457, 10.322, 24.653], [3.528, 8.009, 26.898], [0.853, 2.659, 26.9], [-2.09, 2.392, 26.898], [-5.032, 2.124, 26.899], [2.19, 5.334, 26.901], [-0.753, 5.066, 26.902], [-3.695, 4.799, 26.902], [-6.635, 4.531, 26.901], [-9.576, 4.264, 26.9], [0.584, 7.742, 26.9], [-2.358, 7.476, 26.902], [-5.297, 7.207, 26.901], [-8.239, 6.938, 26.901], [-3.959, 9.88, 26.9], [-6.902, 9.612, 26.9], [-0.568, 1.68, 28.075], [0.768, 4.354, 28.077], [-2.174, 4.087, 28.079], [-5.115, 3.82, 28.078], [2.106, 7.029, 28.075], [-0.837, 6.762, 28.076], [-3.778, 6.495, 28.078], [-6.718, 6.226, 28.078], [-9.66, 5.958, 28.077], [-3.512, 1.412, 28.075], [-2.44, 9.17, 28.079], [-5.38, 8.902, 28.077], [-8.323, 8.632, 28.077], [-8.055, 3.552, 28.077], [-6.986, 11.307, 28.075], [-1.991, 0.701, 29.25], [-0.655, 3.373, 29.254], [-3.596, 3.106, 29.254], [-6.535, 2.839, 29.258], [0.682, 6.05, 29.253], [-2.259, 5.783, 29.256], [-5.198, 5.515, 29.257], [-8.139, 5.246, 29.256], [-11.083, 4.977, 29.251], [-0.921, 8.458, 29.255], [-3.858, 8.191, 29.261], [-6.799, 7.922, 29.253], [-9.745, 7.652, 29.256], [-5.463, 10.597, 29.251], [-8.408, 10.329, 29.251], [3.565, 8.021, 31.495], [0.884, 2.653, 31.492], [-2.064, 2.397, 31.503], [-4.99, 2.134, 31.518], [2.238, 5.346, 31.485], [-0.715, 5.066, 31.494], [-3.646, 4.795, 31.507], [-6.578, 4.531, 31.509], [-9.533, 4.272, 31.499], [0.626, 7.763, 31.498], [-2.305, 7.486, 31.511], [-5.238, 7.212, 31.504], [-8.179, 6.946, 31.49], [-3.907, 9.896, 31.516], [-6.846, 9.629, 31.497]]}}, {"contact_face": "(0001)", "contact_strains_percent": [6.0, -1.1], "area_angstrom2": 96.6, "formula": "Al48In24N36P55Ti73", "electron_barrier_eV": 0.8, "hole_barrier_eV": 1.44, "interface_energy_J_per_m2": 0.05, "rough_electron_barriers_at_the_semiconductors_upper_and_lower_faces_from_the_field_in_its_middle_eV": [0.65, 0.95], "k_mesh": [4, 4, 1], "largest_force_eV_per_angstrom": 0.113, "relaxation_settled": true, "thickest_mixed_layer_angstrom": 0.6, "contact_atoms": 133, "contact_atoms_over_3.6_angstrom_from_the_semiconductors": 86, "structure_from_the_learned_potential": {"lattice_angstrom": [[4.012, 8.024, 0.0], [-8.024, 8.024, 0.0], [-2.471, -1.025, 42.027]], "species": ["Ti", "Ti", "Ti", "Ti", "Ti", "Ti", "Ti", "Ti", "Ti", "Ti", "Ti", "Ti", "N", "N", "N", "N", "N", "N", "N", "N", "N", "N", "N", "N", "Ti", "Ti", "Ti", "Ti", "Ti", "Ti", "Ti", "Ti", "Ti", "Ti", "Ti", "Ti", "P", "P", "P", "P", "P", "P", "P", "In", "In", "In", "In", "In", "In", "P", "P", "P", "P", "P", "P", "Al", "Al", "Al", "Al", "Al", "Al", "P", "P", "P", "P", "P", "P", "In", "In", "In", "In", "In", "In", "P", "P", "P", "P", "P", "P", "Al", "Al", "Al", "Al", "Al", "Al", "P", "P", "P", "P", "P", "P", "In", "In", "In", "In", "In", "In", "P", "P", "P", "P", "P", "P", "Al", "Al", "Al", "Al", "Al", "Al", "P", "P", "P", "P", "P", "P", "In", "In", "In", "In", "In", "In", "P", "P", "P", "P", "P", "P", "Al", "Al", "Al", "Al", "Ti", "Al", "Al", "P", "P", "P", "P", "P", "P", "Ti", "Ti", "Ti", "Ti", "Ti", "Ti", "Ti", "Ti", "Ti", "Ti", "Ti", "Ti", "N", "N", "N", "N", "N", "N", "N", "N", "N", "N", "N", "N", "Ti", "Ti", "Ti", "Ti", "Ti", "Ti", "Ti", "Ti", "Ti", "Ti", "Ti", "Ti", "Al", "Al", "Al", "Al", "Al", "Al", "Al", "Al", "Al", "Al", "Al", "Al", "Ti", "Ti", "Ti", "Ti", "Ti", "Ti", "Ti", "Ti", "Ti", "Ti", "Ti", "Ti", "N", "N", "N", "N", "N", "N", "N", "N", "N", "N", "N", "N", "Ti", "Ti", "Ti", "Ti", "Ti", "Ti", "Ti", "Ti", "Ti", "Ti", "Ti", "Ti", "Al", "Al", "Al", "Al", "Al", "Al", "Al", "Al", "Al", "Al", "Al", "Al"], "cartesian_positions_angstrom": [[-3.863, 4.357, -15.535], [-1.186, 9.667, -15.532], [-2.88, 12.388, -15.514], [-4.223, 9.714, -15.511], [-5.547, 7.034, -15.495], [-2.542, 6.99, -15.48], [0.808, 1.696, -15.47], [1.809, 9.681, -15.476], [0.471, 6.994, -15.456], [-0.847, 4.331, -15.454], [3.485, 7.006, -15.457], [2.131, 4.356, -15.442], [-2.751, 10.594, -14.432], [0.255, 10.53, -14.404], [-1.097, 7.9, -14.397], [1.926, 7.915, -14.38], [-4.099, 7.926, -14.384], [-1.416, 13.294, -14.373], [-7.096, 7.909, -14.348], [-2.417, 5.227, -14.344], [-5.76, 10.637, -14.335], [-4.428, 13.263, -14.327], [-0.759, 2.566, -14.321], [0.586, 5.23, -14.273], [-1.263, 11.503, -13.4], [-2.668, 8.835, -13.32], [-2.386, 3.49, -13.272], [-0.624, 0.784, -13.261], [-5.675, 8.842, -13.254], [-4.27, 11.519, -13.21], [-2.924, 14.154, -13.203], [-4.011, 6.133, -13.198], [-1.0, 6.105, -13.168], [2.042, 6.135, -13.153], [0.334, 8.707, -13.153], [0.698, 3.472, -13.093], [-5.458, 7.295, -11.502], [-4.001, 4.223, -11.45], [-5.619, 12.381, -11.391], [-1.5, 8.012, -11.384], [-0.993, 4.121, -11.362], [2.074, 8.2, -11.351], [-2.385, 11.941, -11.304], [-6.308, 9.91, -10.478], [-2.052, 2.224, -9.817], [-1.896, 5.996, -9.812], [-2.16, 9.893, -9.721], [2.021, 6.232, -9.729], [-2.023, 13.879, -9.574], [-4.32, 9.966, -8.469], [0.07, 2.003, -8.402], [-0.058, 10.068, -8.285], [-3.914, 6.002, -8.228], [0.047, 6.06, -8.196], [-4.048, 14.065, -8.163], [-4.071, 11.935, -7.044], [-4.05, 8.072, -7.03], [0.054, 3.976, -7.026], [0.024, 0.074, -6.975], [0.005, 8.077, -6.948], [0.016, 12.029, -6.936], [-2.041, 12.023, -5.725], [-6.01, 8.025, -5.682], [2.01, 3.996, -5.685], [2.023, 8.045, -5.689], [-1.958, 3.995, -5.705], [-2.034, 8.044, -5.711], [-2.006, 10.03, -4.14], [-6.018, 6.018, -4.14], [-6.018, 10.03, -4.14], [2.006, 6.018, -4.14], [2.006, 10.03, -4.14], [-2.006, 6.018, -4.14], [0.0, 10.03, -2.588], [-4.012, 6.018, -2.588], [-4.012, 10.03, -2.588], [-4.012, 14.041, -2.588], [0.0, 2.006, -2.588], [0.0, 6.018, -2.588], [0.0, 12.035, -1.294], [-4.012, 8.024, -1.294], [-4.012, 12.035, -1.294], [0.0, 0.0, -1.294], [0.0, 4.012, -1.294], [0.0, 8.024, -1.294], [-2.006, 12.035, 0.0], [-6.018, 8.024, 0.0], [2.006, 4.012, 0.0], [2.006, 8.024, 0.0], [-2.006, 4.012, 0.0], [-2.006, 8.024, 0.0], [-2.006, 10.03, 1.552], [-6.018, 6.018, 1.552], [-6.018, 10.03, 1.552], [2.006, 6.018, 1.552], [2.006, 10.03, 1.552], [-2.006, 6.018, 1.552], [0.0, 10.03, 3.104], [-4.012, 6.018, 3.104], [-4.012, 10.03, 3.104], [-4.012, 14.041, 3.104], [0.0, 2.006, 3.104], [0.0, 6.018, 3.104], [0.0, 12.035, 4.398], [-4.012, 8.024, 4.398], [-4.012, 12.035, 4.398], [0.0, 0.0, 4.398], [0.0, 4.012, 4.398], [0.0, 8.024, 4.398], [-2.044, 12.148, 5.72], [-6.03, 7.991, 5.747], [2.018, 4.035, 5.749], [2.044, 7.905, 5.723], [-1.992, 3.911, 5.65], [-2.019, 8.106, 5.647], [-2.01, 6.009, 6.991], [-2.067, 10.126, 7.189], [-1.951, 1.899, 7.206], [-6.027, 10.024, 7.241], [-2.17, 14.083, 7.426], [2.156, 5.971, 7.427], [-3.941, 6.025, 8.57], [-0.084, 5.982, 8.575], [-0.01, 10.013, 8.648], [-4.046, 10.186, 8.942], [0.035, 1.806, 8.956], [-4.016, 14.028, 9.269], [-3.745, 4.029, 9.81], [-0.282, 7.979, 9.817], [-3.844, 7.995, 9.843], [-0.147, 4.011, 9.852], [-6.033, 10.013, 10.65], [-3.802, 11.99, 10.73], [3.813, 7.998, 10.794], [-1.941, 4.159, 11.292], [-2.079, 7.764, 11.31], [1.657, 4.355, 11.298], [-5.592, 7.666, 11.336], [-1.404, 12.194, 11.338], [1.358, 7.784, 11.358], [-0.233, 3.357, 13.04], [-3.717, 8.673, 13.049], [-0.58, 8.624, 13.075], [-1.999, 5.98, 13.08], [-3.388, 3.392, 13.119], [1.073, 5.969, 13.116], [-5.066, 6.01, 13.122], [-5.279, 11.322, 13.184], [-6.733, 8.704, 13.182], [-3.997, 14.019, 13.212], [2.429, 8.641, 13.229], [-2.417, 11.357, 13.245], [-0.533, 6.896, 14.201], [-3.569, 6.903, 14.206], [-2.21, 9.534, 14.218], [0.813, 9.589, 14.233], [-1.884, 4.214, 14.283], [2.479, 6.88, 14.3], [-6.572, 6.882, 14.316], [-5.232, 9.555, 14.318], [-0.194, 1.593, 14.323], [1.134, 4.209, 14.336], [-0.901, 12.24, 14.346], [-3.894, 12.26, 14.383], [-2.103, 7.787, 15.345], [-0.435, 5.132, 15.372], [-1.768, 2.463, 15.377], [-0.759, 10.432, 15.38], [-3.436, 5.134, 15.388], [0.908, 7.789, 15.393], [-5.101, 7.781, 15.402], [-6.778, 10.472, 15.436], [-5.445, 13.135, 15.444], [-3.763, 10.426, 15.437], [-2.422, 13.134, 15.456], [-4.095, 15.805, 15.457], [-0.64, 8.679, 17.607], [1.016, 6.034, 17.623], [-5.305, 11.352, 17.643], [-3.624, 8.666, 17.62], [-1.971, 6.026, 17.61], [-0.316, 3.358, 17.623], [-6.638, 8.685, 17.639], [-4.957, 6.02, 17.632], [-3.311, 3.335, 17.615], [2.362, 8.702, 17.626], [-3.979, 14.05, 17.647], [-2.288, 11.329, 17.638], [-0.763, 10.454, 19.841], [0.905, 7.787, 19.838], [-5.448, 13.136, 19.838], [-3.77, 10.453, 19.841], [-2.1, 7.782, 19.843], [-0.433, 5.114, 19.839], [-6.782, 10.46, 19.839], [-5.107, 7.783, 19.847], [-3.436, 5.108, 19.837], [-1.77, 2.438, 19.84], [-4.108, 15.813, 19.837], [-2.434, 13.13, 19.838], [-2.216, 9.562, 20.977], [-0.547, 6.891, 20.974], [1.122, 4.22, 20.97], [-5.228, 9.566, 20.976], [-3.554, 6.888, 20.975], [-1.885, 4.217, 20.97], [-0.215, 1.546, 20.972], [-6.564, 6.891, 20.972], [-0.88, 12.237, 20.97], [0.791, 9.566, 20.973], [2.46, 6.894, 20.97], [-3.891, 12.24, 20.97], [-0.659, 8.667, 22.105], [1.007, 5.998, 22.101], [-5.346, 11.347, 22.104], [-3.67, 8.666, 22.109], [-2.0, 5.99, 22.104], [-0.331, 3.324, 22.101], [-6.684, 8.673, 22.107], [-5.007, 5.99, 22.101], [0.675, 11.343, 22.103], [2.345, 8.673, 22.104], [-4.007, 14.022, 22.099], [-2.333, 11.342, 22.108], [-0.772, 10.441, 24.322], [0.891, 7.774, 24.327], [2.542, 5.113, 24.316], [-3.804, 10.453, 24.303], [-2.108, 7.743, 24.318], [-0.458, 5.094, 24.332], [1.191, 2.445, 24.32], [-5.144, 7.754, 24.309], [-3.455, 5.078, 24.329], [-1.794, 2.432, 24.334], [3.873, 7.789, 24.316], [-2.463, 13.121, 24.312]]}, "structure_relaxed_in_r2scan": {"lattice_angstrom": [[4.012, 8.024, 0.0], [-8.024, 8.024, 0.0], [-2.458, -1.014, 42.039]], "species": ["Ti", "Ti", "Ti", "Ti", "Ti", "Ti", "Ti", "Ti", "Ti", "Ti", "Ti", "Ti", "N", "N", "N", "N", "N", "N", "N", "N", "N", "N", "N", "N", "Ti", "Ti", "Ti", "Ti", "Ti", "Ti", "Ti", "Ti", "Ti", "Ti", "Ti", "Ti", "P", "P", "P", "P", "P", "P", "P", "In", "In", "In", "In", "In", "In", "P", "P", "P", "P", "P", "P", "Al", "Al", "Al", "Al", "Al", "Al", "P", "P", "P", "P", "P", "P", "In", "In", "In", "In", "In", "In", "P", "P", "P", "P", "P", "P", "Al", "Al", "Al", "Al", "Al", "Al", "P", "P", "P", "P", "P", "P", "In", "In", "In", "In", "In", "In", "P", "P", "P", "P", "P", "P", "Al", "Al", "Al", "Al", "Al", "Al", "P", "P", "P", "P", "P", "P", "In", "In", "In", "In", "In", "In", "P", "P", "P", "P", "P", "P", "Al", "Al", "Al", "Al", "Ti", "Al", "Al", "P", "P", "P", "P", "P", "P", "Ti", "Ti", "Ti", "Ti", "Ti", "Ti", "Ti", "Ti", "Ti", "Ti", "Ti", "Ti", "N", "N", "N", "N", "N", "N", "N", "N", "N", "N", "N", "N", "Ti", "Ti", "Ti", "Ti", "Ti", "Ti", "Ti", "Ti", "Ti", "Ti", "Ti", "Ti", "Al", "Al", "Al", "Al", "Al", "Al", "Al", "Al", "Al", "Al", "Al", "Al", "Ti", "Ti", "Ti", "Ti", "Ti", "Ti", "Ti", "Ti", "Ti", "Ti", "Ti", "Ti", "N", "N", "N", "N", "N", "N", "N", "N", "N", "N", "N", "N", "Ti", "Ti", "Ti", "Ti", "Ti", "Ti", "Ti", "Ti", "Ti", "Ti", "Ti", "Ti", "Al", "Al", "Al", "Al", "Al", "Al", "Al", "Al", "Al", "Al", "Al", "Al"], "cartesian_positions_angstrom": [[-3.867, 4.366, -15.53], [-1.191, 9.668, -15.547], [-2.887, 12.392, -15.525], [-4.219, 9.712, -15.526], [-5.564, 7.037, -15.502], [-2.564, 6.99, -15.491], [0.803, 1.697, -15.457], [1.794, 9.694, -15.478], [0.458, 6.999, -15.465], [-0.849, 4.335, -15.451], [3.48, 7.019, -15.492], [2.129, 4.352, -15.447], [-2.753, 10.594, -14.428], [0.245, 10.53, -14.398], [-1.117, 7.9, -14.395], [1.921, 7.92, -14.384], [-4.108, 7.932, -14.387], [-1.43, 13.282, -14.366], [-7.101, 7.918, -14.343], [-2.423, 5.215, -14.322], [-5.759, 10.628, -14.33], [-4.44, 13.27, -14.333], [-0.76, 2.556, -14.303], [0.584, 5.236, -14.271], [-1.264, 11.474, -13.388], [-2.676, 8.845, -13.302], [-2.372, 3.449, -13.235], [-0.628, 0.772, -13.245], [-5.638, 8.834, -13.24], [-4.248, 11.498, -13.218], [-2.945, 14.18, -13.196], [-4.022, 6.141, -13.201], [-0.996, 6.104, -13.163], [2.05, 6.164, -13.182], [0.315, 8.723, -13.147], [0.721, 3.477, -13.094], [-5.446, 7.341, -11.468], [-4.002, 4.237, -11.448], [-5.568, 12.408, -11.411], [-1.482, 7.999, -11.386], [-0.926, 4.131, -11.357], [2.023, 8.182, -11.354], [-2.364, 11.947, -11.278], [-6.316, 9.942, -10.531], [-2.044, 2.222, -9.843], [-1.918, 6.006, -9.836], [-2.164, 9.875, -9.734], [2.009, 6.209, -9.736], [-2.029, 13.897, -9.568], [-4.304, 9.964, -8.44], [0.075, 1.999, -8.412], [-0.049, 10.071, -8.293], [-3.921, 5.99, -8.216], [0.027, 6.044, -8.196], [-4.055, 14.057, -8.151], [-4.058, 11.925, -7.036], [-4.041, 8.066, -7.019], [0.051, 3.963, -7.028], [0.022, 0.075, -6.982], [0.01, 8.069, -6.959], [0.019, 12.022, -6.932], [-2.034, 12.026, -5.71], [-6.012, 8.025, -5.675], [2.011, 3.998, -5.679], [2.022, 8.043, -5.684], [-1.958, 3.996, -5.693], [-2.023, 8.041, -5.702], [-2.006, 10.03, -4.14], [-6.018, 6.018, -4.14], [-6.018, 10.03, -4.14], [2.006, 6.018, -4.14], [2.006, 10.03, -4.14], [-2.006, 6.018, -4.14], [0.0, 10.03, -2.588], [-4.012, 6.018, -2.588], [-4.012, 10.03, -2.588], [-4.012, 14.041, -2.588], [0.0, 2.006, -2.588], [0.0, 6.018, -2.588], [0.0, 12.035, -1.294], [-4.012, 8.024, -1.294], [-4.012, 12.035, -1.294], [0.0, 0.0, -1.294], [0.0, 4.012, -1.294], [0.0, 8.024, -1.294], [-2.006, 12.035, 0.0], [-6.018, 8.024, 0.0], [2.006, 4.012, 0.0], [2.006, 8.024, 0.0], [-2.006, 4.012, 0.0], [-2.006, 8.024, 0.0], [-2.006, 10.03, 1.552], [-6.018, 6.018, 1.552], [-6.018, 10.03, 1.552], [2.006, 6.018, 1.552], [2.006, 10.03, 1.552], [-2.006, 6.018, 1.552], [0.0, 10.03, 3.104], [-4.012, 6.018, 3.104], [-4.012, 10.03, 3.104], [-4.012, 14.041, 3.104], [0.0, 2.006, 3.104], [0.0, 6.018, 3.104], [0.0, 12.035, 4.398], [-4.012, 8.024, 4.398], [-4.012, 12.035, 4.398], [0.0, 0.0, 4.398], [0.0, 4.012, 4.398], [0.0, 8.024, 4.398], [-2.042, 12.138, 5.713], [-6.027, 7.985, 5.731], [2.017, 4.044, 5.733], [2.041, 7.909, 5.714], [-1.995, 3.908, 5.643], [-2.018, 8.109, 5.642], [-2.01, 6.007, 6.985], [-2.069, 10.122, 7.203], [-1.949, 1.895, 7.211], [-6.025, 10.025, 7.224], [-2.166, 14.074, 7.427], [2.163, 5.975, 7.434], [-3.931, 6.023, 8.571], [-0.089, 5.968, 8.571], [-0.007, 10.008, 8.645], [-4.052, 10.172, 8.904], [0.038, 1.814, 8.906], [-4.006, 14.017, 9.267], [-3.72, 4.021, 9.812], [-0.3, 7.967, 9.808], [-3.87, 8.003, 9.849], [-0.142, 3.986, 9.854], [-6.066, 10.041, 10.728], [-3.82, 11.96, 10.735], [3.848, 7.996, 10.786], [-1.927, 4.136, 11.303], [-2.093, 7.798, 11.298], [1.625, 4.388, 11.313], [-5.587, 7.653, 11.353], [-1.377, 12.176, 11.337], [1.351, 7.826, 11.335], [-0.205, 3.378, 13.009], [-3.748, 8.659, 13.026], [-0.58, 8.631, 13.054], [-2.013, 5.979, 13.092], [-3.403, 3.404, 13.109], [1.091, 5.981, 13.118], [-5.108, 5.999, 13.144], [-5.263, 11.326, 13.169], [-6.751, 8.708, 13.168], [-3.998, 14.002, 13.238], [2.438, 8.644, 13.197], [-2.431, 11.365, 13.22], [-0.531, 6.888, 14.187], [-3.572, 6.895, 14.197], [-2.218, 9.546, 14.202], [0.818, 9.605, 14.208], [-1.887, 4.221, 14.275], [2.49, 6.882, 14.302], [-6.582, 6.889, 14.33], [-5.242, 9.562, 14.307], [-0.196, 1.609, 14.292], [1.142, 4.21, 14.327], [-0.912, 12.232, 14.347], [-3.908, 12.254, 14.407], [-2.109, 7.791, 15.342], [-0.435, 5.13, 15.378], [-1.768, 2.47, 15.377], [-0.758, 10.418, 15.387], [-3.442, 5.127, 15.398], [0.899, 7.799, 15.386], [-5.101, 7.787, 15.409], [-6.788, 10.474, 15.44], [-5.456, 13.136, 15.463], [-3.763, 10.418, 15.427], [-2.425, 13.126, 15.474], [-4.1, 15.82, 15.469], [-0.611, 8.698, 17.612], [1.046, 6.058, 17.627], [-5.274, 11.369, 17.643], [-3.594, 8.681, 17.622], [-1.938, 6.041, 17.609], [-0.279, 3.379, 17.621], [-6.602, 8.709, 17.64], [-4.926, 6.035, 17.636], [-3.28, 3.353, 17.61], [2.388, 8.738, 17.627], [-3.939, 14.067, 17.656], [-2.252, 11.349, 17.636], [-0.761, 10.457, 19.833], [0.904, 7.793, 19.837], [-5.45, 13.141, 19.838], [-3.773, 10.456, 19.839], [-2.102, 7.787, 19.837], [-0.434, 5.12, 19.835], [-6.786, 10.468, 19.835], [-5.109, 7.786, 19.84], [-3.435, 5.11, 19.833], [-1.769, 2.446, 19.835], [-4.11, 15.819, 19.837], [-2.433, 13.135, 19.836], [-2.215, 9.566, 20.98], [-0.546, 6.895, 20.98], [1.124, 4.225, 20.979], [-5.224, 9.57, 20.98], [-3.55, 6.889, 20.979], [-1.882, 4.223, 20.98], [-0.212, 1.55, 20.98], [-6.562, 6.896, 20.979], [-0.875, 12.239, 20.976], [0.794, 9.57, 20.98], [2.462, 6.9, 20.979], [-3.886, 12.242, 20.976], [-0.658, 8.674, 22.123], [1.011, 6.004, 22.127], [-5.338, 11.354, 22.122], [-3.664, 8.67, 22.129], [-1.995, 5.998, 22.125], [-0.325, 3.33, 22.118], [-6.674, 8.678, 22.123], [-5.002, 5.995, 22.122], [0.679, 11.349, 22.121], [2.351, 8.68, 22.117], [-4.001, 14.026, 22.118], [-2.326, 11.347, 22.12], [-0.803, 10.422, 24.332], [0.856, 7.765, 24.341], [2.515, 5.102, 24.322], [-3.836, 10.432, 24.316], [-2.138, 7.734, 24.332], [-0.487, 5.086, 24.344], [1.169, 2.427, 24.328], [-5.179, 7.738, 24.321], [-3.495, 5.071, 24.342], [-1.818, 2.412, 24.348], [3.852, 7.774, 24.327], [-2.5, 13.114, 24.319]]}}], "notes_on_the_results": {"notes": ["a negative interface energy may mean that the two crystals gain by reacting, or may come from where a free chemical potential was put in its range. The barrier is that of the arrangements found, and another search could give a different one", "the search could add or remove atoms at the chemical potentials given, as if from a reservoir, and the interface energy includes what that gained; had the two crystals been their only source, with pure elements left over or the alloy's proportions shifted, the same cells would give 0.73 J/m², or less if those elements reacted in turn", "along (001) this ordered alloy is a stack of pure planes, and the search tried only three of each face's four endings, so which parent compound's layer meets the contact, and a surplus of up to a plane, may come from that limit or from only a slight preference"]}, "run_times": ["structure search with the learned potential PET-MAD, 2 runs (236 to 347 atoms): 1,729 to 2,004 s each on 16 vCPUs (AMD EPYC).", "r²SCAN relaxation in our DFT code (347 atoms): 608 s on 60 vCPUs (AMD EPYC).", "r²SCAN single point in our DFT code (347 atoms): 1,271 s on 60 vCPUs (Intel Xeon).", "r²SCAN relaxation in our DFT code (236 atoms): 416 s on 16 vCPUs (Intel Xeon).", "r²SCAN single point in our DFT code (236 atoms): 575 s on 60 vCPUs (Intel Xeon)."]}